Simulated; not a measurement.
{"material": "amorphous SiO₂/largely crystalline HfO₂ with an oxide layer of 50% Mg and 50% Sm", "family": "dipole layers between amorphous silica and largely crystalline hafnia", "design": {"dopant": "Mg", "codopant": "Sm", "share": 50}, "added_cations_1e14_per_cm2": {"Mg": 3.63, "Sm": 3.63}, "method": "Learned potentials made this structure. NEP89 quenched the two films, and PET-MAD relaxed them, and then, with every mass set to 25 u, melted the middle of the stack at 5000 K, held it at 3200 K for 4.5 ps, cooled it to 1400 K in 9 ps and then to 100 K, and relaxed it. r²SCAN in our DFT code at 500 eV (PAW, Γ point, dipole correction) then relaxed it for up to 12 steps, towards 0.12 eV/Å. Atoms tagged 0 stayed where the potentials put them, and those tagged 2 moved as one body. The undoped stacks' and crystalline oxides' values were calculated beforehand in our DFT code, with the same PAW files. A threshold shift is the vacuum step of a blank, which is the same stack with a layer of HfO₂, less this stack's. The learned potential is poor for open 4f shells, so it melted Y in place of Sm, and only the DFT relaxation tells the two apart. There Sm is trivalent, with its 4f electrons held in the core, so their levels are left out of the gap.", "check_against_measurements": "This method missed its check: for six elements, differences between mean shifts were 0.32 V off, where 0.25 was allowed and predicting no change gives 0.44. That supports a large change's direction, and not its size. The other quantities are unchecked. No measured shift was compared for Sm.", "limits": "There is no silicon channel, gate metal or fixed charge, and the layer was put at the interface by hand. The potentials have no explicit long-range electrostatics. PET-MAD's energies favour large dipoles more than r²SCAN's do, so it probably exaggerates differences between layers. The slab's free faces can set its gap. The melt's height is fixed by an assumed volume for each oxide, which the added thickness mostly repeats.", "note": "This is one small glass. Its step scatters from glass to glass by 0.6 to 1.2 V, depending on the layer, so only the mean of many is a prediction. A state's shares are as our DFT code divides it among the atoms, and another division would give other shares.", "caution": "Some of these results are doubtful; see the notes after them.", "zero_of_the_shifts": "The blank only adds HfO₂ to HfO₂, which should shift nothing, yet its vacuum step lies 0.26 ± 0.05 V from that of the stack with no layer, for an unknown cause. So the zero of these shifts is unsure by about that much, and those from the blank were mostly more negative than the measured ones.", "threshold_shift_of_all_cells_V": {"mean": -0.436, "standard_error": 0.072, "cells": 128, "mean_from_the_stack_with_no_layer": -0.172}, "r2SCAN": {"vacuum_step_hafnia_less_silica_eV": -0.806, "slab_gap_eV": 4.127, "highest_filled_state_shares": {"O": 0.94, "Si": 0.0, "Hf": 0.04, "Mg": 0.0, "Sm": 0.02}, "lowest_empty_state_shares": {"O": 0.42, "Si": 0.01, "Hf": 0.55, "Mg": 0.01, "Sm": 0.02}, "threshold_shift_V": -0.743, "largest_force_left_eV_per_angstrom": 0.117, "dopants": {"Mg": {"effective_coordination_number": 3.9, "oxygen_bond_angstrom": 1.999, "share_of_its_oxygens_on_Si": 0.69, "share_of_its_oxygens_on_Hf": 0.44}, "Sm": {"effective_coordination_number": 5.19, "oxygen_bond_angstrom": 2.315, "share_of_its_oxygens_on_Si": 0.5, "share_of_its_oxygens_on_Hf": 0.64}}, "Si_O_Si_bridges": 38, "oxygens_on_one_Si": 20, "O_O_bonds": 0}, "structure_from_the_learned_potentials": {"cell_angstrom": [10.5, 10.5, 29.0], "elements": "O O Si O O O O O O O Si O O O Si Si O O Si Si O O Si Si O O Si O Si Si O Si Si Si Si Si O Si Si O Si O Si O O O O O Si O O O O O O Si O O O O O O O Si O O Si O O O O O Hf O O Hf O O O O O Hf Hf Hf O Hf O O O O Hf O O O Hf O O Hf Hf O O O O O O O Hf O O O Hf Hf Hf O O O O O O O O Hf O O O Hf Hf Hf O Hf O Hf O O Hf O O O O Hf Hf Hf O O Mg O O Sm O Sm O Mg Sm Mg Mg O Sm O O O O O", "tags": "010111010010110100001001011111000111000000000101000011110111110111111000211212212211112222212211112211211212211121122121221121121222211211221221111111111111111111", "positions_angstrom": [[8.918, 8.432, 8.498], [5.086, 0.268, 13.259], [9.775, 1.052, 7.264], [8.279, 10.239, 10.299], [3.681, 9.581, 17.759], [5.944, 9.424, 10.31], [4.837, 8.443, 8.096], [10.352, 8.429, 10.827], [6.283, 1.078, 8.712], [0.777, 1.049, 6.677], [3.935, 0.142, 14.446], [5.702, 6.305, 5.668], [0.758, 0.618, 11.448], [5.256, 6.852, 10.148], [7.134, 6.383, 6.54], [5.581, 1.672, 12.63], [3.78, 4.45, 5.413], [2.109, 9.531, 5.552], [1.842, 8.138, 6.394], [5.511, 2.351, 8.066], [9.14, 2.177, 15.446], [2.535, 3.349, 7.366], [4.111, 5.93, 6.064], [9.154, 4.054, 10.605], [6.579, 3.515, 7.844], [8.157, 7.222, 13.866], [0.29, 1.508, 10.186], [4.534, 5.136, 12.901], [10.257, 2.007, 16.589], [8.934, 8.752, 10.078], [4.159, 5.885, 7.687], [8.142, 3.76, 7.566], [2.794, 3.078, 8.936], [3.494, 3.875, 12.93], [1.581, 5.06, 10.859], [0.998, 7.746, 11.876], [8.94, 2.442, 6.965], [2.239, 0.499, 6.25], [9.228, 8.556, 6.908], [8.087, 7.658, 6.138], [5.133, 6.892, 8.531], [8.111, 5.044, 6.54], [3.501, 2.99, 6.102], [4.367, 2.756, 9.135], [4.866, 2.257, 6.592], [9.78, 2.589, 10.937], [2.849, 6.98, 5.745], [5.754, 7.06, 15.203], [3.508, 9.333, 8.426], [3.264, 0.193, 7.531], [6.653, 6.576, 8.082], [2.259, 8.384, 7.962], [7.85, 7.688, 10.824], [1.868, 6.626, 11.039], [2.094, 4.189, 12.131], [6.174, 7.962, 10.942], [0.204, 7.961, 6.45], [2.408, 4.518, 9.604], [6.433, 1.368, 11.283], [2.597, 0.521, 13.611], [7.113, 4.884, 14.625], [3.004, 3.545, 14.409], [8.663, 4.085, 9.076], [6.738, 0.309, 10.099], [3.33, 9.766, 9.941], [10.441, 5.063, 10.756], [7.269, 6.446, 14.984], [1.705, 2.078, 9.584], [8.086, 4.669, 11.669], [9.102, 10.183, 6.655], [2.8, 1.732, 5.32], [9.939, 0.973, 8.884], [10.23, 7.978, 23.254], [4.703, 10.34, 19.987], [8.868, 10.44, 19.861], [6.729, 2.73, 23.256], [1.536, 7.912, 19.098], [1.482, 4.023, 23.628], [3.23, 1.255, 21.867], [3.635, 6.878, 17.294], [10.228, 9.23, 21.67], [3.23, 2.729, 23.254], [5.058, 0.834, 18.271], [8.139, 6.356, 18.199], [0.084, 7.054, 13.017], [4.959, 8.327, 16.732], [8.48, 1.584, 23.681], [3.23, 6.506, 21.869], [6.731, 6.505, 21.868], [8.478, 9.273, 23.628], [8.48, 5.393, 22.156], [10.161, 5.756, 18.123], [10.23, 6.507, 21.865], [1.478, 1.582, 23.679], [10.264, 1.34, 19.441], [3.281, 1.798, 18.03], [1.122, 2.663, 19.986], [10.298, 4.274, 19.544], [3.23, 7.979, 23.256], [4.979, 1.583, 23.68], [1.511, 5.256, 19.972], [8.708, 8.181, 18.724], [10.229, 1.256, 21.868], [1.19, 1.938, 15.822], [7.0, 1.608, 17.808], [4.98, 6.833, 23.68], [3.117, 2.823, 16.263], [6.729, 9.228, 21.672], [10.229, 3.98, 21.674], [6.215, 9.709, 17.459], [8.179, 9.975, 17.82], [9.856, 8.02, 15.001], [6.731, 7.978, 23.255], [4.056, 9.078, 14.953], [8.345, 6.524, 16.209], [4.975, 4.024, 23.629], [8.476, 4.025, 23.63], [4.972, 3.712, 16.497], [6.73, 1.256, 21.868], [4.933, 4.965, 19.682], [8.482, 6.832, 23.681], [4.98, 0.142, 22.155], [10.449, 9.655, 14.147], [10.301, 3.047, 17.83], [3.229, 3.979, 21.67], [4.944, 5.32, 17.758], [6.945, 3.375, 19.574], [1.478, 0.143, 22.153], [8.783, 2.655, 19.883], [4.979, 5.393, 22.156], [4.979, 9.273, 23.629], [8.478, 0.144, 22.155], [6.729, 3.978, 21.672], [1.337, 10.451, 19.973], [2.917, 9.337, 19.554], [1.478, 9.274, 23.626], [0.856, 7.237, 16.123], [8.413, 5.237, 19.993], [3.23, 9.228, 21.671], [10.23, 2.729, 23.256], [1.585, 6.393, 17.751], [1.479, 5.393, 22.156], [1.478, 6.833, 23.68], [2.254, 8.554, 12.49], [10.253, 8.658, 19.826], [9.982, 0.635, 17.52], [8.708, 9.184, 16.152], [7.015, 2.98, 15.861], [5.256, 2.366, 19.637], [0.489, 1.043, 13.732], [6.456, 2.552, 13.648], [8.866, 6.477, 12.21], [3.121, 3.373, 19.598], [2.584, 10.294, 11.599], [6.481, 4.384, 12.868], [4.286, 2.611, 12.215], [4.049, 7.329, 13.455], [7.037, 4.472, 17.847], [4.293, 1.153, 15.672], [6.156, 6.982, 17.871], [2.725, 4.507, 17.578], [5.736, 7.854, 12.449]]}, "structure_after_r2SCAN": {"cell_angstrom": [10.5, 10.5, 29.0], "elements": "O O Si O O O O O O O Si O O O Si Si O O Si Si O O Si Si O O Si O Si Si O Si Si Si Si Si O Si Si O Si O Si O O O O O Si O O O O O O Si O O O O O O O Si O O Si O O O O O Hf O O Hf O O O O O Hf Hf Hf O Hf O O O O Hf O O O Hf O O Hf Hf O O O O O O O Hf O O O Hf Hf Hf O O O O O O O O Hf O O O Hf Hf Hf O Hf O Hf O O Hf O O O O Hf Hf Hf O O Mg O O Sm O Sm O Mg Sm Mg Mg O Sm O O O O O", "tags": "010111010010110100001001011111000111000000000101000011110111110111111000211212212211112222212211112211211212211121122121221121121222211211221221111111111111111111", "positions_angstrom": [[8.918, 8.432, 8.498], [4.858, 0.161, 13.176], [9.775, 1.052, 7.264], [8.248, 10.22, 10.294], [3.319, 9.449, 17.665], [5.923, 9.378, 10.263], [4.837, 8.443, 8.096], [10.308, 8.374, 10.79], [6.283, 1.078, 8.712], [0.777, 1.049, 6.677], [3.747, 0.078, 14.422], [5.702, 6.305, 5.668], [0.706, 0.56, 11.375], [5.228, 6.815, 10.139], [7.134, 6.383, 6.54], [5.355, 1.554, 12.526], [3.78, 4.45, 5.413], [2.109, 9.531, 5.552], [1.842, 8.138, 6.394], [5.511, 2.351, 8.066], [8.86, 2.023, 15.305], [2.535, 3.349, 7.366], [4.111, 5.93, 6.064], [9.149, 4.052, 10.596], [6.579, 3.515, 7.844], [7.937, 7.129, 13.791], [0.294, 1.509, 10.164], [4.388, 4.934, 12.701], [9.912, 1.908, 16.512], [8.89, 8.726, 10.077], [4.159, 5.885, 7.687], [8.142, 3.76, 7.566], [2.794, 3.078, 8.936], [3.331, 3.696, 12.804], [1.528, 5.033, 10.853], [0.883, 7.732, 11.905], [8.94, 2.442, 6.965], [2.239, 0.499, 6.25], [9.228, 8.556, 6.908], [8.087, 7.658, 6.138], [5.133, 6.892, 8.531], [8.111, 5.044, 6.54], [3.501, 2.99, 6.102], [4.367, 2.756, 9.135], [4.866, 2.257, 6.592], [9.803, 2.602, 10.93], [2.849, 6.98, 5.745], [5.48, 6.966, 15.106], [3.508, 9.333, 8.426], [3.264, 0.193, 7.531], [6.653, 6.576, 8.082], [2.259, 8.384, 7.962], [7.801, 7.66, 10.808], [1.876, 6.562, 11.226], [1.904, 4.031, 12.064], [6.131, 7.937, 10.939], [0.204, 7.961, 6.45], [2.396, 4.53, 9.599], [6.333, 1.29, 11.264], [2.398, 0.524, 13.663], [6.865, 4.811, 14.515], [2.866, 3.392, 14.293], [8.663, 4.085, 9.076], [6.704, 0.266, 10.078], [3.329, 9.755, 9.945], [10.398, 5.11, 10.693], [6.999, 6.366, 14.892], [1.705, 2.074, 9.565], [8.049, 4.61, 11.647], [9.102, 10.183, 6.655], [2.8, 1.732, 5.32], [9.939, 0.973, 8.884], [9.801, 7.889, 23.163], [4.281, 10.27, 19.892], [8.444, 10.34, 19.762], [6.3, 2.641, 23.166], [1.164, 7.815, 19.025], [1.053, 3.934, 23.537], [2.8, 1.166, 21.776], [3.273, 6.75, 17.212], [9.799, 9.14, 21.58], [2.801, 2.64, 23.164], [4.706, 0.695, 18.138], [7.786, 6.278, 18.115], [-0.059, 7.015, 13.004], [4.597, 8.198, 16.65], [8.051, 1.495, 23.59], [2.8, 6.416, 21.778], [6.302, 6.416, 21.777], [8.049, 9.184, 23.538], [8.051, 5.303, 22.065], [9.778, 5.634, 18.022], [9.802, 6.418, 21.774], [1.05, 1.493, 23.588], [9.819, 1.244, 19.35], [2.912, 1.624, 17.869], [0.667, 2.562, 19.892], [9.878, 4.179, 19.458], [2.801, 7.89, 23.165], [4.55, 1.494, 23.589], [1.096, 5.164, 19.874], [8.38, 8.102, 18.578], [9.8, 1.167, 21.777], [0.876, 1.934, 15.799], [6.686, 1.422, 17.694], [4.551, 6.744, 23.59], [2.803, 2.739, 16.174], [6.3, 9.139, 21.581], [9.8, 3.891, 21.583], [5.851, 9.552, 17.399], [7.803, 9.893, 17.691], [9.552, 7.99, 14.945], [6.302, 7.888, 23.164], [3.819, 9.004, 14.875], [8.023, 6.472, 16.144], [4.546, 3.934, 23.538], [8.047, 3.936, 23.54], [4.612, 3.658, 16.478], [6.301, 1.166, 21.778], [4.565, 4.894, 19.65], [8.053, 6.743, 23.59], [4.55, 0.053, 22.065], [10.182, 9.585, 14.056], [9.803, 2.946, 17.745], [2.8, 3.89, 21.58], [4.6, 5.241, 17.723], [6.553, 3.31, 19.527], [1.049, 0.054, 22.062], [8.361, 2.572, 19.835], [4.55, 5.304, 22.065], [4.55, 9.184, 23.538], [8.049, 0.055, 22.065], [6.3, 3.889, 21.582], [0.908, 10.356, 19.875], [2.512, 9.268, 19.452], [1.049, 9.184, 23.536], [0.496, 7.184, 16.106], [8.013, 5.169, 19.917], [2.801, 9.138, 21.58], [9.801, 2.64, 23.166], [1.205, 6.283, 17.698], [1.05, 5.304, 22.065], [1.049, 6.743, 23.59], [2.094, 8.614, 12.469], [9.883, 8.607, 19.722], [9.661, 0.52, 17.418], [8.324, 9.147, 16.0], [6.659, 2.832, 15.789], [4.902, 2.257, 19.468], [0.203, 1.05, 13.653], [6.169, 2.493, 13.526], [8.758, 6.422, 12.191], [2.723, 3.224, 19.489], [2.537, 10.319, 11.597], [6.354, 4.297, 12.741], [4.016, 2.392, 12.047], [3.832, 7.192, 13.282], [6.672, 4.386, 17.794], [4.186, 1.076, 15.645], [5.799, 6.882, 17.796], [2.29, 4.372, 17.444], [5.654, 7.825, 12.428]]}, "notes_on_the_results": {"known_limit": "Where our DFT code holds a lanthanide's 4f shell in the core, it uses pslibrary's PAW files with an added f projector. That projector was set by agreement with VASP, so a repeat in VASP isn't wholly independent. "}, "run_times": ["melt and quench of 2 cells with the learned potential PET-MAD, 64 runs (162 atoms): 2,073 to 5,385 s each on 4 vCPUs (AMD EPYC, Intel Xeon).", "r²SCAN relaxation in our DFT code, 128 runs (162 atoms): 126 to 837 s each on 16 vCPUs (AMD EPYC, Intel Xeon).", "HSE06 single point in our DFT code, 4 runs (162 atoms): 454 to 574 s each on 16 vCPUs (AMD EPYC)."]}